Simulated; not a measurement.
{"property": "hyperfine couplings of a paramagnetic defect, as ESR and ENDOR would see them", "host": "rock-salt MgO", "formula": "MgO", "defect": "B on a site of Mg next to Na on a site of Mg", "symbol": "B_Mg–Na_Mg", "charge": -1, "spin_S": "1/2", "method": "Every coupling is calculated by DFT, and not measured, in the plane-wave PAW program VASP 6.6.1 (a patched build), with the tensors as in Szász, Hornos, Marsman and Gali (Phys. Rev. B 88, 075202). Each is under its method's name: the screened hybrid HSE06; DD-PBE0, an unscreened hybrid with a share of 1/ε∞ = 0.333 of exact exchange (with ε∞ from r²SCAN in our DFT code); the meta-GGA r²SCAN; or the GGA PBEsol. With less exact exchange a trapped carrier tends to spread further. The cell has 160 sites, on r²SCAN's lattice from our DFT code, with the Γ point alone, a cutoff of 405 eV and the PAW files B, Mg_pv, Na_pv and O. The starting structure and the spin came from an earlier search over sites, shapes and spins, in r²SCAN and HSE06 in our DFT code. HSE06 relaxed it at that spin, aiming at forces under 0.05 eV/Å. Each method was then made self-consistent at that one structure and spin, from HSE06's orbitals. The contact term includes VASP's perturbative term for the core's polarisation at B and O, which VASP finds with a GGA's potential in every method. It leaves out the frozen core's polarisation at Mg and Na. The calculation is scalar-relativistic, with no spin–orbit coupling, and so has no g shift and no orbital term. It has no vibrations either. Nuclear spins, moments and abundances are from EasySpin's table, after Stone (IAEA INDC(NDS)-0658 and 0650).", "lab_check": "For nuclei other than transition-metal guests' own, the method passed its check against 73 measured couplings of 45 centres: HSE06's median error in a coupling's size was 7%, with 65 within 30%. DD-PBE0's was 7%, r²SCAN's 10% and PBEsol's 19%. HSE06's median error in 16 measured quadrupole couplings' sizes was 8%, and 58 of 71 centres had the point group of their source's model. Signs weren't checked, and many of the measured values were read from abstracts or from others' tables. Another 8 measured centres have no finished calculation.", "known_error": "In tests in HSE06 on a few centres, the largest coupling of the atom with the most spin changed by up to 7% in a cell twice as large (5 centres, in SiC, AlN, Si₃N₄ and HfO₂), by up to 3% with a higher cutoff and finer grids (9 centres), and by under 1% when relaxed further (10). In the first two of those tests, weaker couplings changed by up to 11% and 6%. All of those were at the Γ point. For five more centres in smaller cells of InGaZnO₄, In₂O₃ and ZnO, three of them at a mean-value point, the higher cutoff and finer grids changed none by over 4%. In narrower gaps the spin reaches further, and the errors are larger: for Se⁺ in Si, in PBEsol, 512 sites on a mesh changed the nearest Si's coupling by about 20%, and a weaker one by over a factor of two. Each PAW file was tested on a few small radicals or free ions, against all-electron X2C in PySCF in the same functional, with the coupling's operator by our own code. Each isotope below has VASP's error in a for the worst test with s-like spin, and for the worst with pure p or d spin, whose a comes from polarisation alone, where there was such a test. Those errors are percentages of the all-electron HSE06 value, and a positive one lies on the side away from zero. With p or d spin, much of r²SCAN's and PBEsol's difference from HSE06 in a is this error in the core's treatment, so b and the atoms' spins compare the functionals more fairly. The field gradients weren't tested in that way. Quadrupole couplings of B, Zn, Ga, Ge and In may be somewhat off. Searching 61 defects again, with three times the random moves, found a lower state at 7 of their 183 stable charges (4%).", "definitions": "Couplings are for H = S·A·I, with the state's whole spin S, and include the sign of the isotope's magnetic moment. The isotropic part a is the contact term. The axial part b is half of the dipolar principal value of largest size, so an axial tensor has a + 2b along its axis and a − b across it. At g = 2, 28.0 MHz splits a line by 1 mT. Vzz is the electric field gradient's principal value of largest size, and η is |Vxx − Vyy|/|Vzz|. In the methods other than HSE06, b and Vzz are from the principal values whose axes lie nearest to HSE06's. An atom's spin is the net spin, in electrons, of all the space that is nearer to it than to any other atom, so a vacancy's is shared among its neighbours. The parts by angular momentum are those within its PAW sphere, which misses much of a diffuse orbital and can take in some of a neighbour's. Places are in Å from the defect's middle. They and the axes are in the Cartesian frame of the primitive cell below. A small v is a vacancy.", "structure_in_HSE06": {"in_words": "One B lies 0.67 Å from a 6-fold site of Mg, with 3 O at 1.52 to 1.57 Å, 2 Mg at 2.53 Å and 1 Na at 2.56 Å. One Na lies on a 6-fold site of Mg, with 6 O at 2.17 to 2.23 Å and 1 B at 2.56 Å. Those two atoms are 2.56 Å apart.", "atoms_as_element_x_y_z_spin": ["B -0.89 -0.89 -0.20 0.65", "Na 0.89 0.89 0.20 0.01", "O 0.55 -1.27 0.09 0.04", "O -1.27 0.55 0.09 0.04", "O -1.18 -1.18 -1.72 0.04", "O 0.83 3.06 0.20 0.00", "O 3.06 0.83 0.20 0.00", "O 0.83 0.83 2.41 0.00", "O 0.85 0.86 -2.03 0.00", "Mg 0.89 -1.23 -1.96 0.01", "Mg -1.23 0.89 -1.96 0.01", "O -3.58 -1.28 0.20 0.04", "O -1.28 -3.58 0.20 0.04", "O -1.27 -1.28 2.51 0.04", "Mg 2.94 2.93 0.21 0.00", "Mg 0.83 2.91 2.29 0.00", "Mg 2.91 0.83 2.29 0.00", "Mg 2.93 0.85 -1.89 0.00", "Mg 0.85 2.94 -1.89 0.00"]}, "spin_on_all_atoms_by_element": {"HSE06": {"B": 0.65, "Mg": 0.06, "Na": 0.01, "O": 0.29}, "DD-PBE0": {"B": 0.66, "Mg": 0.05, "Na": 0.0, "O": 0.28}, "r²SCAN": {"B": 0.64, "Mg": 0.07, "Na": 0.01, "O": 0.29}, "PBEsol": {"B": 0.51, "Mg": 0.16, "Na": 0.01, "O": 0.32}}, "isotopes": {"¹¹B": {"I": "3/2", "γ/2π_MHz/T": 13.663, "Q_barn": 0.04059, "natural_abundance_percent": 80.1, "tests_on_radicals": {"with s-like spin": {"all_electron_a_in_HSE06_MHz": 375, "VASP's_error_percent": {"HSE06": 1, "r²SCAN": 2, "PBEsol": 4}}, "with pure p spin": {"all_electron_a_in_HSE06_MHz": -22.0, "VASP's_error_percent": {"HSE06": 99, "r²SCAN": -81, "PBEsol": 5}}, "VASP's_error_in_b_in_HSE06_percent": 2}}, "²³Na": {"I": "3/2", "γ/2π_MHz/T": 11.269, "Q_barn": 0.104, "natural_abundance_percent": 100.0, "tests_on_radicals": {"with s-like spin": {"all_electron_a_in_HSE06_MHz": 877, "VASP's_error_percent": {"HSE06": -3, "r²SCAN": -13, "PBEsol": -3}}}}, "¹⁷O": {"I": "5/2", "γ/2π_MHz/T": -5.774, "Q_barn": -0.0256, "natural_abundance_percent": 0.038, "tests_on_radicals": {"with s-like spin": {"all_electron_a_in_HSE06_MHz": -275, "VASP's_error_percent": {"HSE06": 3, "r²SCAN": 15, "PBEsol": 6}}, "with pure p spin": {"all_electron_a_in_HSE06_MHz": -58.8, "VASP's_error_percent": {"HSE06": 5, "r²SCAN": 69, "PBEsol": 19}}, "VASP's_error_in_b_in_HSE06_percent": 2}}, "²⁵Mg": {"I": "5/2", "γ/2π_MHz/T": -2.608, "Q_barn": 0.199, "natural_abundance_percent": 10.0, "tests_on_radicals": {"with s-like spin": {"all_electron_a_in_HSE06_MHz": -177, "VASP's_error_percent": {"HSE06": 0, "r²SCAN": -6, "PBEsol": 0}}, "VASP's_error_in_b_in_HSE06_percent": 1}}}, "about_the_shells": "No symmetry was imposed on the runs. The approximate point group has those of the crystal's operations that keep the nearby atoms within 0.07 Å (0.2 Å in a flexible network, if its bonds match), and the main spins and their couplings within 15%, in HSE06 or on a mesh if one was run. Spins and tensors are averaged over it, since the supercell and its k-point often have less symmetry than the defect. Where they split like nuclei by more than that, the group found is too low. A shell is the nuclei of one element that lie about as far from the defect's middle and whose principal values match within about 5% of the largest, by symmetry or by chance. Its values are their mean, and its place, neighbours and axis are those of one of them. Only the defect's own atoms, those with the most spin and the most strongly coupled are given, and none that lies nearly as close to the defect's image in the next cell. The values are for one frozen structure, whose spin can be gathered on fewer atoms than ESR finds. A real centre that hops or tunnels between like distortions shows their average, and one on another of the host's sites may differ.", "approximate_point_group": "Cs", "shells": [{"nucleus": "¹¹B", "count": 1, "role": "the defect's own and the one with the most spin in HSE06", "place_Å": "-0.89 -0.89 -0.20", "neighbours": "3 O at 1.52 to 1.57 Å, 2 Mg at 2.53 Å and 1 Na at 2.56 Å", "spin_on_each_atom": {"HSE06": 0.646, "DD-PBE0": 0.664, "r²SCAN": 0.64, "PBEsol": 0.511}, "spin_in_its_sphere_in_HSE06": {"s": 0.125, "p": 0.271}, "isotropic_a_MHz": {"HSE06": 634, "DD-PBE0": 647, "r²SCAN": 673, "PBEsol": 524}, "core's_part_of_a_in_HSE06_MHz": -34.9, "axial_b_MHz": {"HSE06": 37.5, "DD-PBE0": 38.7, "r²SCAN": 37.4, "PBEsol": 28.5}, "principal_values_in_HSE06_MHz": [709, 598, 596], "axis_of_b_in_HSE06": "0.60 0.60 -0.52", "quadrupole_coupling_eQVzz/h_MHz": {"HSE06": -1.39, "DD-PBE0": -1.53, "r²SCAN": -1.44, "PBEsol": -0.55}, "η_in_HSE06": 0.59}, {"nucleus": "²³Na", "count": 1, "role": "the defect's own", "place_Å": "0.89 0.89 0.20", "from_the_nearest_atom_with_the_most_spin_Å": 2.56, "neighbours": "6 O at 2.17 to 2.23 Å and 1 B at 2.56 Å", "spin_on_each_atom": {"HSE06": 0.005, "DD-PBE0": 0.004, "r²SCAN": 0.005, "PBEsol": 0.007}, "spin_in_its_sphere_in_HSE06": {"s": 0.001}, "isotropic_a_MHz": {"HSE06": 9.47, "DD-PBE0": 7.92, "r²SCAN": 9.9, "PBEsol": 16.5}, "axial_b_MHz": {"HSE06": 0.57, "DD-PBE0": 0.59, "r²SCAN": 0.55, "PBEsol": 0.45}, "principal_values_in_HSE06_MHz": [10.6, 9.04, 8.75], "axis_of_b_in_HSE06": "0.71 0.71 0.07", "quadrupole_coupling_eQVzz/h_MHz": {"HSE06": -1.09, "DD-PBE0": -1.1, "r²SCAN": -1.01, "PBEsol": -0.85}, "η_in_HSE06": 0.22}, {"nucleus": "¹⁷O", "count": 1, "place_Å": "-1.18 -1.18 -1.72", "from_the_nearest_atom_with_the_most_spin_Å": 1.57, "neighbours": "1 B at 1.57 Å and 5 Mg at 2.08 to 2.32 Å", "spin_on_each_atom": {"HSE06": 0.043, "DD-PBE0": 0.043, "r²SCAN": 0.041, "PBEsol": 0.037}, "spin_in_its_sphere_in_HSE06": {"s": 0.007, "p": 0.018}, "isotropic_a_MHz": {"HSE06": -67.4, "DD-PBE0": -64.6, "r²SCAN": -73.5, "PBEsol": -75.7}, "core's_part_of_a_in_HSE06_MHz": 2.37, "axial_b_MHz": {"HSE06": -5.53, "DD-PBE0": -5.87, "r²SCAN": -5.51, "PBEsol": -4.13}, "principal_values_in_HSE06_MHz": [-78.4, -61.9, -61.8], "axis_of_b_in_HSE06": "-0.48 -0.48 0.74", "quadrupole_coupling_eQVzz/h_MHz": {"HSE06": -4.22, "DD-PBE0": -4.21, "r²SCAN": -4.2, "PBEsol": -4.23}, "η_in_HSE06": 0.1}, {"nucleus": "¹⁷O", "count": 2, "place_Å": "0.55 -1.27 0.09", "from_the_nearest_atom_with_the_most_spin_Å": 1.52, "neighbours": "1 B at 1.52 Å, 4 Mg at 2.08 to 2.44 Å and 1 Na at 2.19 Å", "spin_on_each_atom": {"HSE06": 0.043, "DD-PBE0": 0.044, "r²SCAN": 0.041, "PBEsol": 0.037}, "spin_in_its_sphere_in_HSE06": {"s": 0.006, "p": 0.019}, "isotropic_a_MHz": {"HSE06": -61.4, "DD-PBE0": -58.9, "r²SCAN": -67.6, "PBEsol": -69.0}, "core's_part_of_a_in_HSE06_MHz": 2.63, "axial_b_MHz": {"HSE06": -5.94, "DD-PBE0": -6.3, "r²SCAN": -5.85, "PBEsol": -4.39}, "principal_values_in_HSE06_MHz": [-73.3, -55.7, -55.3], "axis_of_b_in_HSE06": "0.76 0.48 -0.44", "quadrupole_coupling_eQVzz/h_MHz": {"HSE06": -4.89, "DD-PBE0": -4.9, "r²SCAN": -4.85, "PBEsol": -4.8}, "η_in_HSE06": 0.37}, {"nucleus": "¹⁷O", "count": 2, "place_Å": "-3.58 -1.28 0.20", "from_the_nearest_atom_with_the_most_spin_Å": 2.75, "neighbours": "5 Mg at 1.95 to 2.05 Å", "spin_on_each_atom": {"HSE06": 0.043, "DD-PBE0": 0.043, "r²SCAN": 0.042, "PBEsol": 0.039}, "spin_in_its_sphere_in_HSE06": {"s": 0.005, "p": 0.021}, "isotropic_a_MHz": {"HSE06": -45.9, "DD-PBE0": -45.1, "r²SCAN": -47.4, "PBEsol": -48.9}, "core's_part_of_a_in_HSE06_MHz": 2.87, "axial_b_MHz": {"HSE06": -4.66, "DD-PBE0": -4.82, "r²SCAN": -4.86, "PBEsol": -3.91}, "principal_values_in_HSE06_MHz": [-55.2, -41.3, -41.3], "axis_of_b_in_HSE06": "1.00 -0.05 -0.02", "quadrupole_coupling_eQVzz/h_MHz": {"HSE06": 1.72, "DD-PBE0": 1.76, "r²SCAN": 1.66, "PBEsol": 1.34}, "η_in_HSE06": 0.13}, {"nucleus": "¹⁷O", "count": 1, "place_Å": "-1.27 -1.27 2.51", "from_the_nearest_atom_with_the_most_spin_Å": 2.76, "neighbours": "5 Mg at 1.96 to 2.05 Å", "spin_on_each_atom": {"HSE06": 0.037, "DD-PBE0": 0.037, "r²SCAN": 0.036, "PBEsol": 0.034}, "spin_in_its_sphere_in_HSE06": {"s": 0.004, "p": 0.017}, "isotropic_a_MHz": {"HSE06": -39.6, "DD-PBE0": -38.7, "r²SCAN": -41.0, "PBEsol": -43.5}, "core's_part_of_a_in_HSE06_MHz": 2.43, "axial_b_MHz": {"HSE06": -4.01, "DD-PBE0": -4.15, "r²SCAN": -4.21, "PBEsol": -3.39}, "principal_values_in_HSE06_MHz": [-47.6, -35.6, -35.6], "axis_of_b_in_HSE06": "0.02 0.02 1.00", "quadrupole_coupling_eQVzz/h_MHz": {"HSE06": 1.56, "DD-PBE0": 1.6, "r²SCAN": 1.49, "PBEsol": 1.22}, "η_in_HSE06": 0.11}, {"nucleus": "¹⁷O", "count": 2, "place_Å": "2.93 -1.27 -1.89", "from_the_nearest_atom_with_the_most_spin_Å": 4.2, "neighbours": "6 Mg at 2.05 to 2.12 Å", "spin_on_each_atom": {"HSE06": 0.003, "DD-PBE0": 0.003, "r²SCAN": 0.003, "PBEsol": 0.005}, "spin_in_its_sphere_in_HSE06": {"s": 0.001, "p": 0.001}, "isotropic_a_MHz": {"HSE06": -6.95, "DD-PBE0": -5.45, "r²SCAN": -8.39, "PBEsol": -16.2}, "core's_part_of_a_in_HSE06_MHz": 0.06, "axial_b_MHz": {"HSE06": -0.34, "DD-PBE0": -0.35, "r²SCAN": -0.38, "PBEsol": -0.29}, "principal_values_in_HSE06_MHz": [-7.64, -6.62, -6.59], "axis_of_b_in_HSE06": "0.81 -0.10 -0.58", "quadrupole_coupling_eQVzz/h_MHz": {"HSE06": -0.26, "DD-PBE0": -0.25, "r²SCAN": -0.26, "PBEsol": -0.28}, "η_in_HSE06": 0.42}, {"nucleus": "²⁵Mg", "count": 2, "place_Å": "-1.23 0.89 -1.96", "from_the_nearest_atom_with_the_most_spin_Å": 2.53, "neighbours": "6 O at 2.05 to 2.13 Å and 1 B at 2.53 Å", "spin_on_each_atom": {"HSE06": 0.007, "DD-PBE0": 0.006, "r²SCAN": 0.007, "PBEsol": 0.009}, "spin_in_its_sphere_in_HSE06": {"s": 0.002, "d": 0.001}, "isotropic_a_MHz": {"HSE06": -4.31, "DD-PBE0": -3.59, "r²SCAN": -4.47, "PBEsol": -7.4}, "axial_b_MHz": {"HSE06": -0.14, "DD-PBE0": -0.14, "r²SCAN": -0.12, "PBEsol": -0.11}, "principal_values_in_HSE06_MHz": [-4.59, -4.21, -4.13], "axis_of_b_in_HSE06": "0.03 -0.69 0.72", "quadrupole_coupling_eQVzz/h_MHz": {"HSE06": -1.63, "DD-PBE0": -1.65, "r²SCAN": -1.57, "PBEsol": -1.21}, "η_in_HSE06": 0.76}], "agreement_between_methods": {"about": "Each is against HSE06. The overlap is 1 − Σ|s − s′|/Σ(|s| + |s′|) over all atoms, and is 1 where their spins are the same. The counts and the mean are over the shells above that have a principal value of 5 MHz or more in HSE06, and the mean is of the changes' sizes, in the principal value whose axis lies nearest to that of HSE06's largest.", "DD-PBE0": {"overlap_of_the_atoms'_spins": 0.98, "shells_with_the_same_sign_of_a": "7 of 7", "same_strongest_shell": true, "mean_change_in_the_largest_principal_value_percent": 6}, "r²SCAN": {"overlap_of_the_atoms'_spins": 0.98, "shells_with_the_same_sign_of_a": "7 of 7", "same_strongest_shell": true, "mean_change_in_the_largest_principal_value_percent": 7}, "PBEsol": {"overlap_of_the_atoms'_spins": 0.84, "shells_with_the_same_sign_of_a": "7 of 7", "same_strongest_shell": true, "mean_change_in_the_largest_principal_value_percent": 32}}, "host_crystal": {"space_group": "Fm-3m", "primitive_cell_Å": ["2.1019 -2.1019 0.0000", "-2.1019 0.0000 -2.1019", "2.1019 2.1019 0.0000"], "supercell_matrix": [[1, 4, 5], [-1, -2, 3], [3, -2, -1]], "nearest_image_Å": 12.6}, "run_times": ["a rough start in PBEsol or PBEsol+U, an HSE06 relaxation, and the couplings in HSE06 and then in the three other methods, in VASP (160 atoms): 3,057 s on 16 vCPUs (Intel Xeon)."]}